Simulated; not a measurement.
{"formula": "Y2NiTiO6", "space_group": "P2_1/c", "property": "relaxed structure and formation energy", "method": {"name": "r²SCAN+U (U = 2.4 eV on Ni and 1.4 eV on Ti)", "program": "dft", "known_error": "On oxides and halides with a U in our tests, it missed measured formation enthalpies by 0.03 eV per atom and volumes by 1% on average. Its competing phases and elements may have used any of our builds. Put on one zero, their energies agreed within 0.13 meV per atom in nine of ten, but about one magnetic run in fifty ended in another state."}, "notes": ["A learned potential took the relaxation's first steps, and DFT finished it. No distortion of lower symmetry was looked for, except any that an order of spins or orbitals brings, so the crystal may be unstable against one.", "The hull is built from a list of measured and predicted phases of these elements, in the same method. Most of those were relaxed by a learned potential and then loosely by DFT, which in a few left the potential's cell as it was.", "The energies of the metals with a U, and of O₂, F₂ and Cl₂, each have a shift that is fitted to measured formation enthalpies.", "A label such as O1 counts that element's sites, in the structure's order.", "The formation energy is relative to hcp Y (ferromagnetic in r²SCAN, unlike the real metal; the moments lower that metal by about 40 meV per Y atom), Ni's fitted energy, Ti's fitted energy and O₂'s fitted energy.", "Our list of phases has no other structure of this formula, so none was compared.", "Its gap is called direct or indirect in the zone of the magnetic cell, which is twice as large as the crystal's primitive cell and folds its bands.", "In our tests on oxides of divalent Mn or Ni, the gap in r²SCAN with a U was mostly too narrow, by up to 1.8 eV.", "r²SCAN+U can choose the wrong magnetic order, or give one to a crystal that really has none."], "structure": {"cell": {"a": 5.277, "b": 5.607, "c": 9.194, "beta": 124.26}, "sites": [["Y", "4e", 0.2286, 0.0702, 0.7481], ["Ni", "2a", 0, 0, 0], ["Ti", "2d", 0.5, 0, 0.5], ["O", "4e", 0.1441, 0.1868, 0.4451], ["O", "4e", 0.256, 0.7047, 0.4388], ["O", "4e", 0.3707, 0.0422, 0.2562]], "relaxed_in": "r²SCAN+U (U = 2.4 eV on Ni and 1.4 eV on Ti)", "before_relaxation": {"source": "a calculated one from the Alexandria database", "space_group": "P2_1/c", "cell": {"a": 5.319, "b": 5.648, "c": 9.288, "beta": 124.23}, "sites": [["Y", "4e", 0.2279, 0.0699, 0.7477], ["Ni", "2a", 0, 0, 0], ["Ti", "2d", 0.5, 0, 0.5], ["O", "4e", 0.1448, 0.1874, 0.4448], ["O", "4e", 0.254, 0.7051, 0.4376], ["O", "4e", 0.372, 0.0425, 0.2567]]}}, "values": {"formation_energy_eV_per_atom": -3.274, "energy_above_hull_meV_per_atom": 0, "band_gap_eV": 3.38, "gap_is_direct": true, "least_direct_gap_eV": 3.38, "density_g_per_cm3": 5.62, "volume_Å3_per_atom": 11.24, "magnetic_order": "antiferromagnetic", "kind_of_order_is_decided_in_this_method": true, "net_moment_μB_per_formula_unit": 0.0, "dimensions_of_bonding": 3, "is_polar": false, "nearest_neighbours_Å": {"Ti–O": 1.95, "Ni–O": 2.06, "Y–O": 2.23}, "neighbours": {"Y": "8 O at 2.23 to 2.73 Å [1 more O at 3.20 Å]", "Ni": "6 O (2 at 2.06, 2 at 2.08 and 2 at 2.09 Å) [NiO₆ octahedron, angles 87 to 93°]", "Ti": "6 O (2 at 1.95, 2 at 1.96 and 2 at 1.97 Å) [TiO₆ octahedron]", "O1": "1 Ti at 1.95 Å, 1 Ni at 2.09 Å and 3 Y (1 at 2.27, 1 at 2.50 and 1 at 2.64 Å)", "O2": "1 Ti at 1.97 Å, 1 Ni at 2.08 Å and 3 Y (1 at 2.28, 1 at 2.48 and 1 at 2.73 Å)", "O3": "1 Ti at 1.96 Å, 1 Ni at 2.06 Å and 2 Y at 2.23 and 2.29 Å"}, "shortest_distances_of_other_pairs_Å": {"Y–Ni": 3.06, "Y–Ti": 3.08, "Y–Y": 3.71, "Ni–Ti": 3.8}, "lowest_mixture_of_other_formulas": [{"formula": "Y2TiO5", "space_group": "Pnma", "share_of_atoms": 0.8, "formation_energy_eV_per_atom": -3.783, "structure_is_from": "the Materials Project"}, {"formula": "NiO", "space_group": "Fm-3m", "share_of_atoms": 0.2, "formation_energy_eV_per_atom": -1.234, "structure_is_from": "the Materials Project"}], "energy_above_that_mixture_meV_per_atom": -1}, "notes_on_the_results": {"notes": ["Through its 8 O, Y shares faces with 1 Ni and 1 Ti, edges with 4 Y, 2 Ni and 2 Ti, and corners with 6 Y, 1 Ni and 1 Ti. Through its 6 O, Ni shares faces with 2 Y, edges with 4 Y, and corners with 2 Y and 6 Ti. Through its 6 O, Ti shares faces with 2 Y, edges with 4 Y, and corners with 2 Y and 6 Ni.", "Occupations of the d shells' natural orbitals, out of 1 for each spin, with U = 2.4 eV on Ni and 1.4 eV on Ti: Ni, majority 1.00 × 2, 0.99 × 3 and minority 1.00, 0.99 × 2, 0.15 × 2; Ti, 0.30 × 2, 0.18, 0.17, 0.16 in both spins."]}, "run_times": {"relaxation_and_ground_state": ["The learned potential PET-OMat, first guess at the structure, which DFT may not use (20 atoms): 11 s on 4 vCPUs (AMD EPYC).", "r²SCAN+U single point, 7 runs (20 atoms): from 15 s (36 k-points, light settings) to 28 s (48 k-points, spin-polarised) on 4 vCPUs (Intel Xeon), summing to 2.6 min.", "r²SCAN+U single point, 10 runs (spin-polarised): from 7 s (40 atoms, 18 k-points, light settings) to 1.9 min (40 atoms, 96 k-points) on 16 vCPUs, summing to 4.2 min.", "r²SCAN+U relaxation (20 atoms, 48 k-points, spin-polarised, 5 steps): 20 s on 16 vCPUs (Intel Xeon).", "r²SCAN+U single point with band energies, 2 runs (40 atoms, 96 k-points, spin-polarised): 54 s (bands at 72 k-points) and 4.0 min (bands at 42 k-points) on 16 vCPUs.", "Together these used 2.7 vCPU-hours."]}}